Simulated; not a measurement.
{"formula": "Mn2Ge", "space_group": "P6_3/mmc", "property": "a calculation that gave no result", "of": {"calculation": "a search for hops in a learned potential", "settings": {"ion": "Mn", "by": "vacancy"}}, "method": {"name": "a search for hops in a learned potential, for the crystal as relaxed in r²SCAN", "program": "UPET 0.3.1, and the DFT code"}, "notes": ["The remaining notes are on the crystal's structure and ground state.", "A real form can lie above another if it is made at high pressure or temperature. DFT can also misrank two forms, as r²SCAN puts rutile above anatase, and hcp Co above bcc.", "A non-collinear magnetic order, of which none was calculated, may be lower.", "r²SCAN can give a metal moments that are too large, or that the real one lacks, and can choose the wrong order.", "r²SCAN's large moments on Mn made several metals' volumes over 5% too large in our tests."], "caution": "The crystal's structure or ground state is in some doubt; see the notes after the results.", "structure": {"cell": {"a": 4.326, "c": 5.338}, "sites": [["Mn", "2a", 0, 0, 0], ["Mn", "2c", "1/3", "2/3", 0.25], ["Ge", "2d", "1/3", "2/3", 0.75]], "relaxed_in": "r²SCAN", "starting_structure": "a calculated one from the Materials Project"}, "ground_state": {"method": "r²SCAN", "program": "dft", "energy_above_hull_meV_per_atom": 29, "magnetic_order": "antiferromagnetic"}, "notes_on_the_results": {"notes": ["No barrier is given for Mn by vacancies, since the lowest path that was found between Mn's own sites needs a hop of 2.83 Å, while Ge's lie 2.50 Å from them, so that a cycle of jumps through those, which isn't tried, may be lower. So DFT had no sound path to calculate. The search ran in the learned potential PET-OMat, in a supercell of 72 atoms that repeats every 10.2 Å, with the crystal's lattice held. The vacancy and its saddles were then relaxed again in a cell of 288 atoms (16.0 Å), whose energies are given. The vacancy is lowest at Mn2. It is 0.54 eV higher at Mn1. Energies are counted from the vacancy's lowest form. The vacancy's lowest hop is one from Mn2 to Mn1, of 2.83 Å, with its saddle at 1.02 eV. Of 3 candidate hops, 1 was followed to a saddle. As the potential relaxes them, without DFT, the hops that it followed to a saddle cross the crystal in all three directions at 1.02 eV, which fails a check and may be far off. That figure doesn't count as a value. Every barrier, place, length and energy here, but the perfect crystal's, comes from structures that the learned potential relaxed and DFT didn't. Within one search, any second potential only recalculates the energies, with no atom moved, and its figures aren't given here.", "The remaining notes are on the crystal's structure and ground state.", "Another structure of this formula, one built by analogy with a form of Ni₂Ge, in space group Pnma, lies 15 meV per atom below the crystal.", "In its magnetic order, a distortion strains the crystal by up to 0.6% and shifts atoms by up to 0.03 Å, which is averaged out in the structure that is given."]}, "run_times": {"this_calculation": ["The learned potential PET-OMat, relaxations and nudged elastic bands for a vacancy's hops, then single points of the smaller cell in MACE-MPA-0 (71 atoms, at least 1 path, minima and saddles relaxed again with 287 atoms): 99 s on 16 vCPUs (AMD EPYC)."]}}